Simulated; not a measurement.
{"formula": "C16H12F2N2O", "space_group": "P-1", "property": "spin–orbit splittings at the band edges", "method": {"name": "r²SCAN with spin–orbit coupling", "program": "dft", "known_error": "In our tests on 11 semiconductors with no atom heavier than tellurium, r²SCAN's split-off energies were typically 5% under the measured ones (in Carrier and Wei, arXiv:cond-mat/0403409), while its gaps are usually too narrow, and its spin splittings have had only one test against measurement (Sakano et al., arXiv:1205.3005)."}, "notes": ["The bands, and so the gap, were made self-consistent with spin–orbit coupling, with no atom moved.", "The crystal has an inversion, which with time reversal keeps every level twofold, so no band's spins are split.", "Coordinates of k are in the reciprocal axes of the conventional cell.", "The remaining notes are on the crystal's structure and ground state.", "In a crystal of molecules, the gap in r²SCAN+rVV10 was typically 35 to 45% narrower than by G₀W₀ in our tests."], "structure": {"cell": {"a": 7.124, "b": 7.978, "c": 12.682, "alpha": 91.56, "beta": 104.31, "gamma": 115.68}, "sites": [["C", "2i", 0.0266, 0.3153, 0.4063], ["C", "2i", 0.0227, 0.2598, 0.9542], ["C", "2i", 0.0241, 0.2115, 0.0575], ["C", "2i", 0.0654, 0.0423, 0.6873], ["C", "2i", 0.1239, 0.0616, 0.3992], ["C", "2i", 0.1653, 0.7897, 0.6777], ["C", "2i", 0.1696, 0.2416, 0.445], ["C", "2i", 0.1741, 0.4394, 0.9424], ["C", "2i", 0.1763, 0.3389, 0.1524], ["C", "2i", 0.2084, 0.9671, 0.7244], ["C", "2i", 0.2346, 0.8219, 0.3953], ["C", "2i", 0.3227, 0.7135, 0.7227], ["C", "2i", 0.3192, 0.6556, 0.8356], ["C", "2i", 0.3247, 0.515, 0.1435], ["C", "2i", 0.3256, 0.5693, 0.0387], ["C", "2i", 0.465, 0.7871, 0.931], ["H", "2i", 0.0646, 0.4546, 0.4424], ["H", "2i", 0.0914, 0.9264, 0.9327], ["H", "2i", 0.0916, 0.8371, 0.1198], ["H", "2i", 0.1031, 0.181, 0.725], ["H", "2i", 0.0731, 0.713, 0.3921], ["H", "2i", 0.1761, 0.2962, 0.2326], ["H", "2i", 0.2512, 0.8276, 0.3119], ["H", "2i", 0.3169, 0.3205, 0.5118], ["H", "2i", 0.3536, 0.0487, 0.792], ["H", "2i", 0.3602, 0.7937, 0.4477], ["H", "2i", 0.4432, 0.6146, 0.2155], ["H", "2i", 0.422, 0.0723, 0.0767], ["O", "2i", 0.2696, 0, 0.4441], ["N", "2i", 0.1751, 0.4863, 0.8404], ["N", "2i", 0.4699, 0.7451, 0.0304], ["F", "2i", 0.2873, 0.5639, 0.6513], ["F", "2i", 0.4684, 0.1505, 0.2675]], "relaxed_in": "r²SCAN+rVV10", "starting_structure": "a measured one from the Crystallography Open Database"}, "values": {"r²SCAN_gap_without_the_coupling_eV": 2.1, "r²SCAN_gap_with_the_coupling_eV": 2.1, "valence_top_at": "zone-boundary point k = (0.5, −0.5, 0)", "conduction_bottom_at": "zone-boundary point k = (0, 0, 0.5)", "valence_spin_splitting_meV": 0, "valence_spin_splitting_coefficient_α_eV_Å": 0, "conduction_spin_splitting_meV": 0, "conduction_spin_splitting_coefficient_α_eV_Å": 0}, "ground_state": {"method": "r²SCAN+rVV10", "program": "dft", "energy_above_hull_meV_per_atom": 294, "magnetic_order": "none"}, "notes_on_the_results": {"notes": ["Without the coupling, neither edge is a threefold level that lies clear of the other bands, so no split-off energy is given.", "The remaining notes are on the crystal's structure and ground state.", "Its volume ends 9% smaller than in the measured structure from which it began. The calculation leaves out thermal and zero-point expansion."]}, "run_times": {"this_property": ["r²SCAN single point, 2 runs (66 atoms): 15 s (18 k-points) and 40 s (80 k-points) on 16 vCPUs (Intel Xeon).", "r²SCAN single point with band energies, 2 runs (66 atoms, 18 k-points): 13 s (bands at 45 k-points) and 51 s (bands at 95 k-points) on 16 vCPUs.", "r²SCAN+SOC single point with band energies (66 atoms, 18 k-points, with a search for the band edges over many further k-points): 62 s on 16 vCPUs (Intel Xeon).", "Together these used 48 vCPU-minutes."]}}